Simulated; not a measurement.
{"material": "amorphous Ge₂₂In₁₄S₅₈Se₆", "nominal_atomic_percent": {"Ge": 22.0, "In": 14.0, "S": 58.0, "Se": 6.0}, "how_its_cells_were_made": "A learned potential (a NEP) cooled 6 melts of about 100 atoms (starting temperature 1200 K) at 0.7 K/ps, under 0.3 GPa, and another, PET-MAD, annealed them. VASP, in r²SCAN+rVV10 without spin, then relaxed each glass's atoms and volume at 0 K. The melts were cooled under a load, which was chosen to bring six trial glasses near their measured densities. So fast a quench leaves more disorder than a real glass has, and the composition may really crystallise or unmix.", "cell": "Number 5 of 6. One cell's values scatter about the glass's.", "atoms_in_the_cell": {"Ge": 22, "In": 14, "S": 58, "Se": 6}, "structure": {"method": "A learned potential's quench, last relaxed in r²SCAN+rVV10 by our DFT code.", "cubic_cell_side_angstrom": 13.701, "positions_angstrom": {"Ge": [[0.68, 12.37, 5.51], [11.0, 10.43, 1.52], [4.61, 13.69, 0.26], [3.05, 4.62, 5.4], [2.32, 7.92, 5.5], [13.68, 0.66, 2.51], [3.22, 2.99, 12.61], [13.59, 9.39, 3.65], [8.53, 8.22, 10.1], [5.68, 10.8, 2.13], [2.09, 11.85, 8.97], [5.67, 0.9, 6.75], [8.4, 7.99, 6.55], [13.03, 2.91, 0.02], [12.65, 13.25, 9.77], [4.32, 13.69, 11.11], [11.87, 13.26, 13.32], [7.39, 5.66, 12.31], [2.12, 2.01, 6.21], [7.25, 11.58, 5.19], [4.02, 6.28, 11.35], [6.52, 5.24, 5.06]], "In": [[12.7, 7.76, 0.87], [8.86, 1.35, 8.64], [9.98, 4.91, 4.38], [5.97, 9.13, 12.9], [10.71, 5.13, 7.73], [11.81, 1.68, 5.5], [0.39, 5.55, 11.46], [1.89, 10.08, 12.86], [8.7, 8.22, 1.67], [2.11, 8.05, 8.57], [9.82, 11.25, 8.75], [7.87, 4.19, 1.77], [11.25, 3.53, 10.78], [8.22, 1.26, 4.49]], "S": [[11.99, 4.13, 5.68], [6.17, 13.52, 12.37], [8.23, 4.15, 5.95], [2.08, 9.58, 3.96], [10.44, 7.08, 6.19], [0.91, 2.92, 12.05], [7.1, 7.42, 4.81], [5.96, 5.52, 10.58], [9.25, 3.84, 9.32], [9.48, 2.65, 2.88], [8.79, 10.24, 6.39], [9.76, 0.67, 6.4], [7.37, 7.29, 8.37], [0.18, 2.92, 2.05], [1.15, 13.68, 9.79], [4.3, 12.13, 9.53], [0.54, 7.47, 6.7], [2.43, 5.79, 9.84], [8.38, 12.6, 3.66], [10.47, 8.96, 9.39], [0.2, 13.47, 0.47], [7.77, 3.65, 13.08], [12.92, 7.31, 3.29], [2.89, 13.04, 12.69], [2.22, 11.34, 6.76], [5.63, 10.31, 4.3], [0.22, 0.7, 6.56], [3.51, 5.13, 13.2], [11.21, 1.7, 13.11], [3.49, 0.76, 7.36], [12.09, 11.99, 11.54], [1.62, 4.01, 7.04], [6.69, 6.96, 0.3], [10.27, 12.42, 0.88], [10.6, 8.85, 13.63], [5.83, 4.74, 3.02], [13.29, 10.32, 1.57], [3.94, 8.37, 6.94], [5.84, 1.64, 4.72], [6.52, 12.52, 7.05], [11.77, 0.31, 3.45], [2.78, 2.72, 4.22], [4.22, 9.63, 1.01], [9.67, 5.95, 2.16], [12.14, 11.97, 8.08], [4.04, 2.23, 10.67], [9.25, 6.56, 11.46], [4.93, 4.83, 6.57], [10.06, 9.62, 3.31], [7.44, 9.87, 11.03], [5.16, 12.98, 2.24], [11.75, 1.52, 9.35], [2.73, 6.29, 4.02], [7.52, 10.43, 0.93], [0.73, 7.51, 12.89], [6.48, 2.08, 8.39], [12.64, 5.15, 9.42], [3.97, 8.45, 11.45]], "Se": [[3.93, 2.15, 0.97], [1.06, 9.98, 9.96], [12.5, 10.89, 5.14], [1.79, 13.19, 3.54], [8.63, 12.99, 10.13], [11.82, 4.85, 13.07]]}}, "density": {"method": "The volume that VASP's r²SCAN+rVV10 gave after the learned potential's quench.", "known_error": "It was about 4% under the measured density in 32 chalcogenide glasses and films.", "g_per_cm3": 3.58}, "thermal_conductivity": {"method": "Calculated by the harmonic theory of Allen and Feldman, in r²SCAN+rVV10 without spin, by our plane-wave PAW DFT code. That relaxed the cell's atoms again at its volume, to 0.003 eV/Å, and found its force constants by perturbation theory, at 300 eV and Γ. They were interpolated to 4×4×4 wavevectors, with the long-ranged forces of the Born charges. A mode's diffusivity sums its couplings to the others by the heat flux, and we gave that sum's delta function a Gaussian's standard deviation of 0.59 meV, which is four spacings of the lower half of the modes. The modes have Bose–Einstein statistics, and the structure is frozen at every temperature. Anharmonicity, the long free paths of sound waves, any electrons' heat and a film's interfaces are left out.", "known_error": "It usually reads low, and it failed its check on changes. For about 35 chalcogenide glasses and films at room temperature, it gave a median of about 0.75 of the measured value, and 0.6 to 1.15 for eight in ten. Most bulk selenides read about 0.7, as did Ge₂Sb₂Te₅, the best-measured film, while one laboratory's films and two Te-rich glasses mostly read high. It followed the changes among bulk Ge–Ga–Se glasses, but among like tellurides it did worse than assuming none. Other temperatures are unchecked, and many such glasses soften or crystallise below 600 K.", "at_300_k_w_per_m_k": 0.223, "along_x_y_and_z_at_300_k_w_per_m_k": [0.179, 0.255, 0.236], "by_temperature_w_per_m_k": {"100 K": 0.178, "150 K": 0.2, "200 K": 0.212, "250 K": 0.219, "300 K": 0.223, "400 K": 0.228, "500 K": 0.23, "600 K": 0.231}}, "dielectric_response": {"method": "Perturbation theory in r²SCAN+rVV10 by our DFT code, on one shifted k-point, with the ions' part from the harmonic modes at Γ. One soft mode can dominate that part in a cell.", "known_error": "These weren't checked against measurements, and defect levels in a quenched cell's gap can inflate them. In 99 chalcogenide cells the electronic constant was a median 6% above that of a method in VASP, and the static one 9%.", "electronic_dielectric_constant": 5.79, "static_dielectric_constant": 10.7, "mean_born_charges_e": {"Ge": 2.75, "In": 2.92, "S": -1.62, "Se": -1.28}}, "run_times": ["r²SCAN+rVV10 relaxation, perturbation theory with a field and Allen–Feldman sums in our DFT code (100 atoms): 554 s on 16 vCPUs (AMD EPYC)."]}